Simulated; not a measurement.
{"formula": "PtBi2S", "space_group": "R-3m", "property": "relaxed structure and formation energy", "method": {"name": "r²SCAN", "program": "dft", "known_error": "On compounds other than oxides and halides in our tests, it missed measured formation enthalpies by 0.06 eV per atom and volumes by 1.6% on average. Its competing phases and elements may have used any of our builds. Put on one zero, their energies agreed within 0.13 meV per atom in nine of ten, but about one magnetic run in fifty ended in another state."}, "notes": ["A learned potential took the relaxation's first steps, and DFT finished it. No distortion of lower symmetry was looked for, except any that an order of spins or orbitals brings, so the crystal may be unstable against one.", "The values with spin–orbit coupling rest on a further run, with no atom moved. All the others leave it out. In our tests on four compounds of Pb, formation energies lay 0.12 eV per atom below measured enthalpies on average without the coupling, and 0.03 below with it.", "The hull is built from a list of measured and predicted phases of these elements, in the same method. Most of those were relaxed by a learned potential and then loosely by DFT, which in a few left the potential's cell as it was.", "In our tests the cohesive energies of 22 transition metals missed by 0.4 eV per atom on average, and a compound carries its elements' errors in proportion.", "Without spin–orbit coupling, which lowers free atoms of Tl, Pb, Bi and Po, the cohesive energy is too high.", "The states at the Fermi level are averaged over about 0.1 eV.", "The formation energy is relative to fcc Pt, rhombohedral Bi and orthorhombic S₈.", "Our list of phases has no other structure of this formula, so none was compared."], "values": {"formation_energy_eV_per_atom": -0.223, "energy_above_hull_meV_per_atom": 134, "cohesive_energy_eV_per_atom": 3.52, "band_gap_eV": 0.0, "states_at_fermi_level_per_eV_per_atom": 0.41, "unenhanced_sommerfeld_coefficient_mJ_per_K2_per_mol_of_atoms": 0.97, "density_g_per_cm3": 11.15, "volume_Å3_per_atom": 24.03, "magnetic_order": "none", "formation_energy_with_spin_orbit_eV_per_atom": -0.12, "band_gap_with_spin_orbit_eV": 0.0, "states_at_fermi_level_with_spin_orbit_per_eV_per_atom": 0.43, "dimensions_of_bonding": 3, "is_polar": false, "nearest_neighbours_Å": {"Pt–Bi": 2.82, "Bi–S": 2.98}, "neighbours": {"Pt": "6 Bi at 2.82 Å [octahedron]", "Bi": "3 Pt at 2.82 Å and 3 S at 2.98 Å", "S": "6 Bi at 2.98 Å [SBi₆ octahedron, angles 82 to 98°]"}, "shortest_distances_of_other_pairs_Å": {"Pt–Pt": 3.91, "Bi–Bi": 3.91}, "lowest_mixture_of_other_formulas": [{"formula": "PtBi2", "space_group": "Pbca", "share_of_atoms": 0.562, "formation_energy_eV_per_atom": -0.276, "structure_is_from": "the Materials Project"}, {"formula": "Bi2S3", "space_group": "Pnma", "share_of_atoms": 0.312, "formation_energy_eV_per_atom": -0.427, "structure_is_from": "the Materials Project"}, {"formula": "PtS", "space_group": "P4_2/mmc", "share_of_atoms": 0.125, "formation_energy_eV_per_atom": -0.546, "structure_is_from": "the Materials Project"}], "energy_above_that_mixture_meV_per_atom": 134}, "structure": {"cell": {"a": 3.909, "c": 21.789}, "sites": [["Pt", "3a", 0, 0, 0], ["Bi", "6c", 0, 0, 0.256], ["S", "3b", 0, 0, 0.5]], "relaxed_in": "r²SCAN", "before_relaxation": {"source": "a calculated one from the Alexandria database", "space_group": "R-3m", "cell": {"a": 3.931, "c": 21.946}, "sites": [["Pt", "3a", 0, 0, 0], ["Bi", "6c", 0, 0, 0.2553], ["S", "3b", 0, 0, 0.5]]}}, "notes_on_the_results": {"notes": ["Through its 3 S, Bi shares edges with 3 Bi, and corners with 9 Bi (Bi–S–Bi 82 to 180°). That count leaves out Pt.", "No moments survive from a start with parallel spins."]}, "run_times": {"relaxation_and_ground_state": ["The learned potential PET-MAD, first guess at the structure, which DFT may not use (4 atoms): 12 s on 4 vCPUs (Intel Xeon).", "r²SCAN single point, 3 runs (4 atoms): from 5 s (392 k-points, light settings) to 6 s (392 k-points, spin-polarised, light settings) on 4 vCPUs (AMD EPYC), summing to 17 s.", "r²SCAN relaxation, 2 runs (4 atoms, 400 k-points): 11 s (3 steps) and 13 s (6 steps) on 4 vCPUs (AMD EPYC).", "r²SCAN relaxation (4 atoms, 2,704 k-points, 7 steps): 12 s on 16 vCPUs (AMD EPYC).", "r²SCAN single point with band energies (4 atoms, 500 k-points, bands at 276 k-points): 9 s on 4 vCPUs (AMD EPYC).", "r²SCAN single point with density of states (4 atoms, 1,728 k-points): 17 s on 4 vCPUs (AMD EPYC).", "r²SCAN+SOC single point with density of states (4 atoms, 1,728 k-points): 16 s on 16 vCPUs (Intel Xeon).", "Together these used 13 vCPU-minutes."]}}